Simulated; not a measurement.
{"series": "Responses to fields and strains: AlN with n In on cation sites, in a cell of 48 formula units, as a film at 0% strain", "what_changes": "the number n", "about": "These values are gathered from the members' own records, and the series may have further members that aren't given here. A pair of members is compared in the methods that have both. The methods disagree on it if two put it in opposite orders, each by more than any stated margin, and it's otherwise too close to tell if one is within that margin. Signs are counted likewise. A percentage is null where the mean size is within the margin. Agreement between methods doesn't show that they're right.", "quantities": [{"quantity": "the wurtzite phase's static permittivity along c", "methods_and_checks": ["DFT, for one domain at 0 K, from structures that the learned potential PET-MAD proposed. Each functional has its own relaxations. Against measurements, the static permittivity of stress-free cells in r²SCAN+rVV10 had errors of −35 to +15% (9 values) in AlN and its alloys."], "members": [{"member": "n = 0 (Al48N48)", "r²SCAN+rVV10": 9.15, "r²SCAN": 9.17, "PBEsol": 9.8, "LDA": 9.53}, {"member": "n = 4 (Al44In4N48)", "r²SCAN+rVV10": 9.46, "r²SCAN": 9.49, "PBEsol": 10.12, "LDA": 9.83}, {"member": "n = 8 (Al40In8N48)", "r²SCAN+rVV10": 9.78, "r²SCAN": 9.82, "PBEsol": 10.43, "LDA": 10.12}, {"member": "n = 16 (Al32In16N48)", "r²SCAN+rVV10": 10.43, "r²SCAN": 10.49, "PBEsol": 11.14, "LDA": 10.75}], "agreement": {"margin": 0.05, "all methods": {"on_each_member's_sign": {"agree": 4, "disagree": 0}, "on_each_pair's_order": {"agree": 6, "disagree": 0}}, "r²SCAN against r²SCAN+rVV10": {"on_each_member's_sign": {"agree": 4, "disagree": 0}, "on_each_pair's_order": {"agree": 6, "disagree": 0}, "mean_difference": 0.0375, "mean_absolute_difference_as_percent_of_the_mean_size": 0.4, "mean_absolute_difference_in_changes_between_members_as_percent_of_their_mean_size": 3.1}, "PBEsol against r²SCAN+rVV10": {"on_each_member's_sign": {"agree": 4, "disagree": 0}, "on_each_pair's_order": {"agree": 6, "disagree": 0}, "mean_difference": 0.667, "mean_absolute_difference_as_percent_of_the_mean_size": 6.9, "mean_absolute_difference_in_changes_between_members_as_percent_of_their_mean_size": 4.6}, "LDA against r²SCAN+rVV10": {"on_each_member's_sign": {"agree": 4, "disagree": 0}, "on_each_pair's_order": {"agree": 6, "disagree": 0}, "mean_difference": 0.352, "mean_absolute_difference_as_percent_of_the_mean_size": 3.6, "mean_absolute_difference_in_changes_between_members_as_percent_of_their_mean_size": 5.0}}}, {"quantity": "the wurtzite phase's e33, in C/m²", "methods_and_checks": ["DFT, for one domain at 0 K, from structures that the learned potential PET-MAD proposed. Each functional has its own relaxations. Against measurements, the constants e of stress-free cells in r²SCAN+rVV10 had errors of −13 to +24% (14 values) in AlN and its alloys."], "members": [{"member": "n = 0 (Al48N48)", "r²SCAN+rVV10": 1.51, "r²SCAN": 1.47, "PBEsol": 1.59, "LDA": 1.65}, {"member": "n = 4 (Al44In4N48)", "r²SCAN+rVV10": 1.44, "r²SCAN": 1.4, "PBEsol": 1.49, "LDA": 1.55}, {"member": "n = 8 (Al40In8N48)", "r²SCAN+rVV10": 1.37, "r²SCAN": 1.32, "PBEsol": 1.4, "LDA": 1.45}, {"member": "n = 16 (Al32In16N48)", "r²SCAN+rVV10": 1.31, "r²SCAN": 1.26, "PBEsol": 1.3, "LDA": 1.35}], "agreement": {"margin": 0.015, "all methods": {"on_each_member's_sign": {"agree": 4, "disagree": 0}, "on_each_pair's_order": {"agree": 6, "disagree": 0}}, "r²SCAN against r²SCAN+rVV10": {"on_each_member's_sign": {"agree": 4, "disagree": 0}, "on_each_pair's_order": {"agree": 6, "disagree": 0}, "mean_difference": -0.045, "mean_absolute_difference_as_percent_of_the_mean_size": 3.2, "mean_absolute_difference_in_changes_between_members_as_percent_of_their_mean_size": 6.0}, "PBEsol against r²SCAN+rVV10": {"on_each_member's_sign": {"agree": 4, "disagree": 0}, "on_each_pair's_order": {"agree": 6, "disagree": 0}, "mean_difference": 0.0375, "mean_absolute_difference_as_percent_of_the_mean_size": 3.0, "mean_absolute_difference_in_changes_between_members_as_percent_of_their_mean_size": 43.3}, "LDA against r²SCAN+rVV10": {"on_each_member's_sign": {"agree": 4, "disagree": 0}, "on_each_pair's_order": {"agree": 6, "disagree": 0}, "mean_difference": 0.0925, "mean_absolute_difference_as_percent_of_the_mean_size": 6.6, "mean_absolute_difference_in_changes_between_members_as_percent_of_their_mean_size": 49.3}}}, {"quantity": "the wurtzite phase's d33 with its plane clamped, in pm/V", "methods_and_checks": ["DFT, for one domain at 0 K, from structures that the learned potential PET-MAD proposed. Each functional has its own relaxations. Against measurements, the constants d of stress-free cells in r²SCAN+rVV10 had errors of −22 to +28% (9 values) in AlN and its alloys."], "members": [{"member": "n = 0 (Al48N48)", "r²SCAN+rVV10": 3.93, "r²SCAN": 3.82, "PBEsol": 4.48, "LDA": 4.44}, {"member": "n = 4 (Al44In4N48)", "r²SCAN+rVV10": 3.88, "r²SCAN": 3.76, "PBEsol": 4.32, "LDA": 4.27}, {"member": "n = 8 (Al40In8N48)", "r²SCAN+rVV10": 3.8, "r²SCAN": 3.68, "PBEsol": 4.15, "LDA": 4.1}, {"member": "n = 16 (Al32In16N48)", "r²SCAN+rVV10": 3.93, "r²SCAN": 3.79, "PBEsol": 4.14, "LDA": 4.08}], "agreement": {"margin": 0.05, "all methods": {"on_each_member's_sign": {"agree": 4, "disagree": 0}, "on_each_pair's_order": {"agree": 2, "disagree": 0, "too_close_to_tell": 4}}, "r²SCAN against r²SCAN+rVV10": {"on_each_member's_sign": {"agree": 4, "disagree": 0}, "on_each_pair's_order": {"agree": 3, "disagree": 0, "too_close_to_tell": 3}, "mean_difference": -0.123, "mean_absolute_difference_as_percent_of_the_mean_size": 3.2, "mean_absolute_difference_in_changes_between_members_as_percent_of_their_mean_size": 20.5}, "PBEsol against r²SCAN+rVV10": {"on_each_member's_sign": {"agree": 4, "disagree": 0}, "on_each_pair's_order": {"agree": 2, "disagree": 0, "too_close_to_tell": 4}, "mean_difference": 0.388, "mean_absolute_difference_as_percent_of_the_mean_size": 10.0, "mean_absolute_difference_in_changes_between_members_as_percent_of_their_mean_size": 252.3}, "LDA against r²SCAN+rVV10": {"on_each_member's_sign": {"agree": 4, "disagree": 0}, "on_each_pair's_order": {"agree": 2, "disagree": 0, "too_close_to_tell": 4}, "mean_difference": 0.337, "mean_absolute_difference_as_percent_of_the_mean_size": 8.7, "mean_absolute_difference_in_changes_between_members_as_percent_of_their_mean_size": 265.9}}}, {"quantity": "the wurtzite phase's thickness coupling kt², in %", "methods_and_checks": ["DFT, for one domain at 0 K, from structures that the learned potential PET-MAD proposed. Each functional has its own relaxations. Against measurements, the coupling of stress-free cells in r²SCAN+rVV10 had errors of −4 to +94% (7 values) in AlN and its alloys."], "members": [{"member": "n = 0 (Al48N48)", "r²SCAN+rVV10": 6.8, "r²SCAN": 6.5, "PBEsol": 7.6, "LDA": 8.0}, {"member": "n = 4 (Al44In4N48)", "r²SCAN+rVV10": 6.3, "r²SCAN": 5.9, "PBEsol": 6.7, "LDA": 7.1}, {"member": "n = 8 (Al40In8N48)", "r²SCAN+rVV10": 5.7, "r²SCAN": 5.3, "PBEsol": 5.9, "LDA": 6.2}, {"member": "n = 16 (Al32In16N48)", "r²SCAN+rVV10": 5.3, "r²SCAN": 4.9, "PBEsol": 5.2, "LDA": 5.5}], "agreement": {"margin": 0.15, "all methods": {"on_each_member's_sign": {"agree": 4, "disagree": 0}, "on_each_pair's_order": {"agree": 6, "disagree": 0}}, "r²SCAN against r²SCAN+rVV10": {"on_each_member's_sign": {"agree": 4, "disagree": 0}, "on_each_pair's_order": {"agree": 6, "disagree": 0}, "mean_difference": -0.375, "mean_absolute_difference_as_percent_of_the_mean_size": 6.2, "mean_absolute_difference_in_changes_between_members_as_percent_of_their_mean_size": 5.9}, "PBEsol against r²SCAN+rVV10": {"on_each_member's_sign": {"agree": 4, "disagree": 0}, "on_each_pair's_order": {"agree": 6, "disagree": 0}, "mean_difference": 0.325, "mean_absolute_difference_as_percent_of_the_mean_size": 6.2, "mean_absolute_difference_in_changes_between_members_as_percent_of_their_mean_size": 56.9}, "LDA against r²SCAN+rVV10": {"on_each_member's_sign": {"agree": 4, "disagree": 0}, "on_each_pair's_order": {"agree": 6, "disagree": 0}, "mean_difference": 0.675, "mean_absolute_difference_as_percent_of_the_mean_size": 11.2, "mean_absolute_difference_in_changes_between_members_as_percent_of_their_mean_size": 64.7}}}, {"quantity": "the wurtzite phase's C33, in GPa", "methods_and_checks": ["DFT, for one domain at 0 K, from structures that the learned potential PET-MAD proposed. Each functional has its own relaxations. Against measurements, the stiffness of stress-free cells in r²SCAN+rVV10 had errors of −16 to +14% (19 values) in AlN and its alloys."], "members": [{"member": "n = 0 (Al48N48)", "r²SCAN+rVV10": 384.0, "r²SCAN": 384.0, "PBEsol": 354.0, "LDA": 371.0}, {"member": "n = 4 (Al44In4N48)", "r²SCAN+rVV10": 372.0, "r²SCAN": 371.0, "PBEsol": 345.0, "LDA": 362.0}, {"member": "n = 8 (Al40In8N48)", "r²SCAN+rVV10": 361.0, "r²SCAN": 359.0, "PBEsol": 337.0, "LDA": 355.0}, {"member": "n = 16 (Al32In16N48)", "r²SCAN+rVV10": 333.0, "r²SCAN": 331.0, "PBEsol": 314.0, "LDA": 332.0}], "agreement": {"margin": 1.5, "all methods": {"on_each_member's_sign": {"agree": 4, "disagree": 0}, "on_each_pair's_order": {"agree": 6, "disagree": 0}}, "r²SCAN against r²SCAN+rVV10": {"on_each_member's_sign": {"agree": 4, "disagree": 0}, "on_each_pair's_order": {"agree": 6, "disagree": 0}, "mean_difference": -1.25, "mean_absolute_difference_as_percent_of_the_mean_size": 0.3, "mean_absolute_difference_in_changes_between_members_as_percent_of_their_mean_size": 4.3}, "PBEsol against r²SCAN+rVV10": {"on_each_member's_sign": {"agree": 4, "disagree": 0}, "on_each_pair's_order": {"agree": 6, "disagree": 0}, "mean_difference": -25.0, "mean_absolute_difference_as_percent_of_the_mean_size": 6.9, "mean_absolute_difference_in_changes_between_members_as_percent_of_their_mean_size": 22.0}, "LDA against r²SCAN+rVV10": {"on_each_member's_sign": {"agree": 4, "disagree": 0}, "on_each_pair's_order": {"agree": 6, "disagree": 0}, "mean_difference": -7.5, "mean_absolute_difference_as_percent_of_the_mean_size": 2.1, "mean_absolute_difference_in_changes_between_members_as_percent_of_their_mean_size": 24.4}}}]}